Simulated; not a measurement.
{"title": "A matched pair for the selective deposition of Al₂O₃: AlMe₃, with AcOH as the inhibitor, on Ru(0001) and on Al₂O₃", "precursor": "AlMe₃ [trimethylaluminium]", "inhibitor": "AcOH [acetic acid]", "co-reactant": "H₂O [water]", "series": ["Selective deposition: each precursor, after AcOH [acetic acid], on two surfaces. The first is bare Ru(0001), and the second is amorphous Al₂O₃ with 7.2 OH per nm²", "Selective deposition: AlMe₃ [trimethylaluminium], after each inhibitor, on two surfaces. The first is bare Ru(0001), and the second is amorphous Al₂O₃ with 7.2 OH per nm²"], "method": "Plane-wave PAW DFT, on periodic slabs. Learned potentials quenched any glass and proposed the poses and paths, and r²SCAN+rVV10 refined the lowest, so it gives the structures, bond lengths and charges. The other functionals' energies are single points on those structures, with hybrids only where the slab has a gap. A lower pose or path may exist, and only a few sorts of first reaction were searched. On a layer those were up to three sorts at what is left of the surface, and one attack on the inhibitor.", "known_errors": "Such calculations failed our test of whether they predict a measured selectivity. A kinetic rule, which we fixed beforehand, turned their energies into a call of growth on one surface, on the other, or with no selectivity. It was right for 22 of 50 published cases (44%), where always saying “no selectivity” is right for 25. Of the 25 selective cases it got 6 and had 3 backwards, and it called 9 of the other 25 selective. Where all the functionals agreed it was right for 19 of 38. On 24 further cases it got 11, as does that same guess. This tests the slabs, the energies and that rule together, and says nothing of any one energy's accuracy. The simpler comparisons of rates that are given here weren't tested themselves, and neither they nor the methods' agreement should be read as a forecast of whether or where a film grows. Each surface is one small, ideal patch, which is taken to stay as it is. A rate is that of the most reactive site that was found, however scarce, so a face with few such sites can seem as reactive as one with many. Steps, grain boundaries, dirt, later reactions, the precursor's decomposition in the gas and the growth of nuclei are left out, so a ratio of first steps' rates isn't a film's selectivity. This method's transition states missed our check against measurements: r²SCAN+rVV10 put 18 of 19, mostly of small molecules on silicon and metals, lower against the gas than experiments do, and was off by 0.38 eV on average (76% of their mean size, or 3.7 decades in a rate at 250 °C), and rev-vdW-DF2 by 0.30 eV (59%). A second check judged r²SCAN+rVV10's mean errors by pass marks that we fixed beforehand. Its measurements are mostly of small molecules, and its desorptions mostly of weakly bound ones, near 200 K. The 55 free-energy barriers to desorption from metals were 22% off, mostly too high, which passes, but is no better than guessing one value for all (rev-vdW-DF2 was 30% off, mostly too low, and misses). Without Au and Ag r²SCAN+rVV10's error is 32%, which would miss. The 31 on bare oxides and graphite were 18% off, which passes (rev-vdW-DF2 was 29% off, and misses). The 20 prefactors of desorption were 1.5 decades off, mostly too high, which only just passes, but is no better than guessing one value for all. The 16 free-energy barriers to a first reaction on metals were 26% off, mostly too low, which misses (rev-vdW-DF2 was 26% off, mostly too low, and misses). The 14 free-energy barriers to a layer's decomposition on metals were 51% off, mostly too high, which misses, and is no better than guessing one value for all (rev-vdW-DF2 was 50% off, and misses). The worst was four times too high, in a perfect layer that left its fragments no free site, and 3 more layers gave no value. The 10 chances that a precursor reacts at a collision were 4.2 decades off, too high in 8, which misses, and is no better than guessing one value for all (rev-vdW-DF2 was 4.0 decades off, too high in 8, and misses). About half of those references are our estimates from the dose that saturates a face, whereas the calculation is for its best site. The 12 chances that H₂ or CH₄ reacts at a collision with a metal were 1.6 decades off, too high in 12, which passes (rev-vdW-DF2 was 1.0 decades off, too high in 10, and passes). The 43 full layers' densities were 27% off, which misses. On metals the outcome was right for 42 of 43 molecules that react on heating, and 18 of 27 that leave whole, which misses. Another 5 of its slowest cases hadn't ended. No rate was checked for a precursor of Mo, Ru or Hf, on a native oxide, or for any precursor on a layer. The Al₂O₃ slab isn't in its lowest form. The values here count from the slab as it was prepared, unless they say otherwise.", "definitions": "Energies are electronic ones, in eV, with no zero-point term. A binding energy, a top and a reaction energy count from the surface and the molecule apart, and are negative where they lie lower. A reaction's top is its highest saddle, or what stands in for one, and its products may lie higher still. Its barrier is that top above the whole molecule's bound state, as it's given. No barrier was searched between that state and the gas or a path's start, so the desorption barrier is taken as the binding's size. A reaction's values are those of the site where its path was followed, and its product may lie lower at another. A table of the fastest reaction's rates takes each method's own fastest at each temperature. But on a layer each reaction's way in from the gas was followed too, and gives the top where it's the harder step. A layer's loss counts from the intact layer, with any co-reactant apart. It's that of one of the better-held molecules, so a weaker one may go sooner, and the last ones later. A method that has no value for it is given r²SCAN+rVV10's in the fates. Those and the uptakes are a freshly dosed layer's, before any co-reactant. A star marks what is bound to the surface, and ·H a molecule or ligand that has taken up a hydrogen.", "rates": {"about": "Rates are by transition-state theory, from each named method's energies on r²SCAN+rVV10's structures, with a value for each temperature. The spread is the range of the methods' logarithms. rev-vdW-DF2 and optB88-vdW are close kin, so their agreement shows little. Gases are ideal, with their translation, rigid rotation, symmetry number and spin. Calculated vibrations are r²SCAN+rVV10's harmonic ones, of the whole molecule and of the surface's light atoms that it engages. A small imaginary one counts as real, and any under 50 cm⁻¹ is raised to that. Estimated vibrations come from a rule of ours, which turns a gas's rigid motions into soft vibrations and is fitted to calculated ones, so their prefactors are only typical ones. On 919 calculated states, most of them outside that fit, it misses the free energy's thermal part by 12% on average (about 13-fold in a rate at 280 °C), and by far more with bulky ligands, so it's shifted to match a like calculated state where there is one. For a bulky precursor that is bonded or reacting on an insulator's layer, that shift instead comes from fits of ours to how tightly its structure is held, made on about 4,000 calculated states. With each face left out in turn, they miss those states' thermal part by 5% on average (about threefold in a rate at 250 °C). They're less sure in the most crowded states, and at a top that is no saddle. On a conductor's layer the same fits are used, and are less sure, since they were made on insulators. They're corrected there by half of their mean miss on the clean face, for that precursor or else for others. Every site is taken to cover 0.2 nm², to match the calculated one, to ignore its neighbours and to trap each molecule that strikes it while it's empty. Desorption follows from that by detailed balance. “At once” marks a constant over kT/h, about 10¹³ s⁻¹, where this theory fails and no spread is given. A reaction's rate is how fast an unreacted site is converted for good, if that were its only reaction. A product can fall back until its by-product leaves, or until a further step uses it up, which is assumed to take a second. Only the time that a site spends unreacted is counted, so a rate can exceed that step's. A reaction with no barrier, whose product lies below the bound molecule, is taken straight from the gas, with no wait as that molecule, so its rate is an upper limit. A layer's group that leaves as a molecule counts as lost only once it's in the gas. An H atom that splits off an arriving molecule on a metal is assumed not to return. The rate includes the wait for a molecule, so it can't exceed the collisions, and methods that all reach that limit may still differ on the barrier. Tunnelling, other conformers and a weakly bound molecule's free gliding are left out, so the spread isn't the whole error. These are single steps on an ideal face, and not rates of growth.", "celsius": [150, 250, 350], "pressures_Pa": {"precursor": 10, "inhibitor": 100, "co-reactant": 100}}, "surfaces": {"Ru(0001)": {"is": "bare Ru(0001)", "work_function_eV": {"r²SCAN+rVV10": 5.15}}, "Al₂O₃": {"is": "amorphous Al₂O₃ with 7.2 OH per nm²", "note": "This is one patch of 1.1 nm² of one glass, whose sites differ from each other and from other patches'.", "slab's_band_edges_from_the_vacuum_eV": {"r²SCAN+rVV10": {"highest_filled": -6.72, "lowest_empty": -2.14}, "HSE06-D3(BJ)": {"highest_filled": -7.6, "lowest_empty": -1.92}}}}, "precursor_on_the_clean_surfaces": {"Ru(0001)": {"cell": "1.01 nm², 64 atoms before the gas, 3×3 k-points and 510 eV", "whole_molecule": {"held_by": "3 bonds between its Al and the face's Ru and 3 bonds between its C and the face's Ru", "shortest_distances_Å": {"its Al to the face's Ru": 2.47, "its C to the face's Ru": 2.33}, "its_most_stretched_bond": "Al–C, by 8%", "bader_charge_of_the_bound_molecule_e": 0.41, "binding_energy_eV": {"r²SCAN+rVV10": -2.29, "rev-vdW-DF2": -1.81, "optB88-vdW": -1.68, "spread": "0.61 eV (27%)"}, "vibrations": "calculated", "desorption": {"log10_prefactor_per_second_at_250_C": 19.2, "log10_rate_constant_per_second": {"r²SCAN+rVV10": [-7.6, -2.5, 1.0], "rev-vdW-DF2": [-1.8, 2.2, 4.9], "optB88-vdW": [-0.3, 3.5, 6.0], "spread": [7.3, 6.0, 5.0]}}}, "fastest_reaction_by_r²SCAN+rVV10_at_250_C": {"equation": "AlMe₃ → AlCH₃* + CH₃* + CH₃*, in which further bonds part too", "doubts": ["Some of these results are doubtful; see the notes after them."], "sort": "scission of its Al–Me bond", "bader_charge_of_the_gas's_atoms_at_its_end_e": 0.51, "reaction_energy_eV": {"r²SCAN+rVV10": -3.35, "rev-vdW-DF2": -2.96, "optB88-vdW": -2.66, "spread": "0.69 eV (21%)"}, "vibrations": "calculated", "notes_on_the_results": {"doubts": ["No barrier was found on the path to its product, so its rate is an upper limit.", "Bonds other than its own changed too, and the energies include that.", "Its reaction energy is that of a lower form of the product, to which no way was calculated."]}}, "other_reactions": [{"equation": "AlMe₃ → C₃H₈Al* + H*, by C–H scission", "doubts": ["Some of these results are doubtful; see the notes after them."], "notes_on_the_results": {"doubts": ["Another proposed path, which might be lower, came to nothing in DFT."]}}]}, "Al₂O₃": {"doubts": ["Some of these results are doubtful; see the notes after them."], "whole_molecule": {"held_by": "1 bond between its Al and the face's O", "shortest_distances_Å": {"its Al to the face's O": 1.9}, "bader_charge_of_the_bound_molecule_e": 0.04, "binding_energy_eV": {"r²SCAN+rVV10": -1.9, "rev-vdW-DF2": -1.61, "optB88-vdW": -1.78, "HSE06-D3(BJ)": -1.93, "ωB97M-V": -1.89, "spread": "0.32 eV (17%)"}, "vibrations": "calculated", "desorption": {"log10_prefactor_per_second_at_250_C": 18.7, "log10_rate_constant_per_second": {"r²SCAN+rVV10": [-2.3, 1.7, 4.4], "rev-vdW-DF2": [1.2, 4.5, 6.8], "optB88-vdW": [-0.9, 2.9], "HSE06-D3(BJ)": [-2.7, 1.4, 4.2], "ωB97M-V": [-2.2, 1.8, 4.5]}}}, "fastest_reaction_by_r²SCAN+rVV10_at_250_C": {"equation": "O–H* + AlMe₃ → O–AlMe₂* + CH₄", "doubts": ["Some of these results are doubtful; see the notes after them."], "sort": "exchange of its Me with the face's O–H", "lengths_at_its_top_Å": {"O–H, parting": 1.27, "Al–C, parting": 2.11, "H–C, forming": 1.4, "Al–O, forming": 3.12}, "reaction_energy_with_the_by_product_in_the_gas_eV": {"r²SCAN+rVV10": -3.37, "rev-vdW-DF2": -3.1, "optB88-vdW": -3.31, "HSE06-D3(BJ)": -3.34, "ωB97M-V": -3.35, "spread": "0.27 eV (8%)"}, "desorption_barrier_of_the_by_product_eV": {"r²SCAN+rVV10": 0.2, "rev-vdW-DF2": 0.19, "optB88-vdW": 0.27, "HSE06-D3(BJ)": 0.23, "ωB97M-V": 0.22, "spread": "0.08 eV (40%)"}, "vibrations": "calculated", "log10_prefactor_per_second_at_250_C": 12.8, "notes_on_the_results": {"doubts": ["Another proposed path, which might be lower, came to nothing in DFT."]}}, "other_reactions": [{"equation": "AlMe₃ → AlMe₂* + Me*", "doubts": ["Some of these results are doubtful; see the notes after them."], "r²SCAN+rVV10": {"reaction_energy_eV": -1.95}, "notes_on_the_results": {"doubts": ["At 250 °C its product mostly falls back.", "Its reaction energy is that of a lower form of the product, to which no way was calculated."]}}], "notes_on_the_results": {"doubts": ["One of the face's protons moved to, or well towards, another atom under the bound molecule. The binding includes that, and no barrier to it was searched for."]}}}, "inhibitor_on_the_clean_surfaces": {"Ru(0001)": {"cell": "1.01 nm², 64 atoms before the gas, 3×3 k-points and 540 eV", "whole_molecule": {"held_by": "1 bond between its O and the face's Ru", "shortest_distances_Å": {"its O to the face's Ru": 2.15}, "its_most_stretched_bond": "O–H, by 4%", "bader_charge_of_the_bound_molecule_e": -0.04, "binding_energy_eV": {"r²SCAN+rVV10": -1.11, "rev-vdW-DF2": -0.92, "optB88-vdW": -0.95, "spread": "0.19 eV (17%)"}, "vibrations": "calculated", "desorption": {"log10_prefactor_per_second_at_250_C": 16.7, "log10_rate_constant_per_second": {"r²SCAN+rVV10": [4.2, 6.6, 8.2], "rev-vdW-DF2": [6.4, 8.4, 9.7], "optB88-vdW": [6.1, 8.1, 9.5], "spread": [2.2, 1.8, 1.5]}}}, "fastest_reaction_by_r²SCAN+rVV10_at_250_C": {"equation": "AcOH → OAc* + H*, by O–H scission", "doubts": ["Some of these results are doubtful; see the notes after them."], "sort": "scission of its O–H bond", "lengths_at_its_top_Å": {"O–H, parting": 1.25}, "bader_charge_of_the_gas's_atoms_at_its_end_e": -0.89, "reaction_energy_eV": {"r²SCAN+rVV10": -2.26, "rev-vdW-DF2": -1.93, "optB88-vdW": -1.94, "spread": "0.33 eV (15%)"}, "vibrations": "calculated and estimated", "log10_prefactor_per_second_at_250_C": 12.8, "notes_on_the_results": {"doubts": ["Its reaction energy is that of a lower form of the product, to which no way was calculated."]}}, "other_reactions": [{"equation": "AcOH → C₂H₃O₂* + H*, by C–H scission", "doubts": ["Some of these results are doubtful; see the notes after them."], "r²SCAN+rVV10": {"reaction_energy_eV": -1.68}, "notes_on_the_results": {"doubts": ["Its reaction energy is that of a lower form of the product, to which no way was calculated."]}}]}, "Al₂O₃": {"doubts": ["Some of these results are doubtful; see the notes after them."], "whole_molecule": {"held_by": "1 bond between its O and the face's Al and 1 hydrogen bond between its H and the face's O", "shortest_distances_Å": {"its O to the face's Al": 1.88, "its H to the face's O": 1.4}, "its_most_stretched_bond": "O–H, by 12%", "bader_charge_of_the_bound_molecule_e": -0.08, "binding_energy_eV": {"r²SCAN+rVV10": -1.5, "rev-vdW-DF2": -1.32, "optB88-vdW": -1.42, "HSE06-D3(BJ)": -1.42, "ωB97M-V": -1.42, "spread": "0.18 eV (12%)"}, "vibrations": "calculated", "desorption": {"log10_prefactor_per_second_at_250_C": 18.4, "log10_rate_constant_per_second": {"r²SCAN+rVV10": [1.2, 4.5, 6.7], "rev-vdW-DF2": [3.3, 6.2, 8.1], "optB88-vdW": [2.2, 7.4], "HSE06-D3(BJ)": [2.2, 7.4], "ωB97M-V": [2.2, 7.4]}}}, "fastest_reaction_by_r²SCAN+rVV10_at_250_C": {"equation": "OH* + AcOH → OAc* + H₂O", "sort": "condensation of its O–H with the face's O–H group", "lengths_at_its_top_Å": {"O–H, parting": 1.03, "H–O, forming": 1.53, "Al–O, forming": 2.64}, "reaction_energy_with_the_by_product_in_the_gas_eV": {"r²SCAN+rVV10": -0.63, "rev-vdW-DF2": -0.54, "optB88-vdW": -0.62, "HSE06-D3(BJ)": -0.71, "ωB97M-V": -0.67, "spread": "0.17 eV (27%)"}, "the_same_with_the_product_settled_to_a_lower_form_which_the_rates_do_not_use_eV": {"r²SCAN+rVV10": -0.81, "rev-vdW-DF2": -0.67, "optB88-vdW": -0.75, "HSE06-D3(BJ)": -0.77, "ωB97M-V": -0.9, "spread": "0.23 eV (28%)"}, "desorption_barrier_of_the_by_product_eV": {"r²SCAN+rVV10": 0.39, "rev-vdW-DF2": 0.35, "optB88-vdW": 0.35, "HSE06-D3(BJ)": 0.23, "ωB97M-V": 0.24, "spread": "0.16 eV (41%)"}, "vibrations": "calculated and estimated", "log10_prefactor_per_second_at_250_C": 13.4}, "other_reactions": [{"equation": "AcOH → OAc* + H*, by O–H scission", "doubts": ["Some of these results are doubtful; see the notes after them."], "r²SCAN+rVV10": {"reaction_energy_eV": -1.46}, "notes_on_the_results": {"doubts": ["At 250 °C its product mostly falls back.", "Its top is a saddle that a separate search of ours found, and wasn't converged again here.", "Its reaction energy is that of a lower form of the product, to which no way was calculated."]}}], "notes_on_the_results": {"doubts": ["One of the face's protons moved to, or well towards, another atom under the bound molecule. The binding includes that, and no barrier to it was searched for."]}}}, "inhibitor_layers": {"Ru(0001)": {"form": "a layer of C₂H₃O₂ from AcOH, held by O–Ru bonds (AcOH → C₂H₃O₂* + ½ H₂)", "molecules_in_the_cell": 12, "molecules_per_nm2": 7.6, "height_Å": 4.6, "bonds_to_the_face": {"O–Ru": {"for_each_molecule": 2.0, "mean_Å": 2.08}}, "share_of_the_face_hidden_from_above": 0.99, "widest_opening_from_above_Å": 0.4, "widest_opening_with_one_missing_Å": 2.1, "energy_of_adding_the_first_eV": {"r²SCAN+rVV10": -1.55, "rev-vdW-DF2": -1.35, "optB88-vdW": -1.44, "spread": "0.20 eV (13%)"}, "loss_by_heat": {"equation": "C₂H₃O₂* → C₂H₃O* + O*", "doubts": ["An acid's layer on a metal may also decompose by C–H scission, which wasn't searched, and so may go far sooner than this.", "Some of these results are doubtful; see the notes after them."], "reaction_energy_eV": {"r²SCAN+rVV10": 2.07, "rev-vdW-DF2": 2.01, "optB88-vdW": 2.04, "spread": "0.06 eV (3%)"}, "vibrations": "calculated and estimated", "notes_on_the_results": {"doubts": ["By r²SCAN+rVV10 at 250 °C its product mostly falls back, so its rate of crossing is an upper limit on its decomposing by this path.", "In C₂H₃O₂* → C₂H₃O* + O* nothing was followed to the gas. Its products lie where the path ended, which may be far above their lowest places. So the molecule may decompose nearly as fast as it crosses that top."]}}, "loss_by_H₂O": {"equation": "C₂H₃O₂* + H₂O → AcOH + OH*", "doubts": ["Some of these results are doubtful; see the notes after them."], "note": "In r²SCAN+rVV10 its top is crossed far faster than this, and the rate is set by the escape of what leaves.", "reaction_energy_with_the_by_product_adsorbed_eV": {"r²SCAN+rVV10": 0.48, "rev-vdW-DF2": 0.65, "optB88-vdW": 0.63, "spread": "0.17 eV (35%)"}, "reaction_energy_with_the_by_product_in_the_gas_eV": {"r²SCAN+rVV10": 1.57, "rev-vdW-DF2": 1.38, "optB88-vdW": 1.5, "spread": "0.19 eV (12%)"}, "vibrations": "calculated", "log10_rate_per_molecule_per_second": {"r²SCAN+rVV10": [-10.6, -7.1, -4.7], "rev-vdW-DF2": [-8.4, -5.7, -4.3], "optB88-vdW": [-9.8, -6.5, -4.5], "spread": [2.2, 1.4, 0.4]}, "notes_on_the_results": {"doubts": ["This is of H₂O's binding. The face has rearranged under the bound molecule, in that 1 of its Ru–O bonds parted. The binding includes that, and no barrier to it was searched for."]}}}, "Al₂O₃": {"form": "a layer of C₂H₃O₂ from AcOH, held by O–Al bonds, in place of some of the face's OH (AcOH + OH* → C₂H₃O₂* + H₂O)", "height_Å": 2.7, "bonds_to_the_face": {"O–Al": {"for_each_molecule": 1.7, "mean_Å": 1.9}}, "hydrogen_bonds": {"the face's O–H to its O": {"for_each_molecule": 0.3, "mean_Å": 1.66}}, "share_of_the_face_hidden_from_above": 0.86, "widest_opening_from_above_Å": 1.9, "widest_opening_with_one_missing_Å": 3.0, "face's_protons_left_in_the_cell": {"O–H": 2}, "energy_of_adding_the_first_eV": {"r²SCAN+rVV10": -0.81, "rev-vdW-DF2": -0.65, "optB88-vdW": -0.74, "HSE06-D3(BJ)": -0.77, "ωB97M-V": -0.88, "spread": "0.23 eV (28%)"}, "loss_by_heat": {"equation": "C₂H₃O₂* + H* → AcOH", "doubts": ["Some of these results are doubtful; see the notes after them."], "reaction_energy_with_the_by_product_in_the_gas_eV": {"r²SCAN+rVV10": 1.82, "rev-vdW-DF2": 1.57, "optB88-vdW": 1.78, "HSE06-D3(BJ)": 1.63, "ωB97M-V": 1.86, "spread": "0.29 eV (16%)"}, "vibrations": "calculated and estimated", "notes_on_the_results": {"doubts": ["Its top has no imaginary vibration among the atoms that were moved, so it's very flat, or needs more of the face to move.", "Bonds other than its own changed too, and the energies include that.", "The step C₂H₃O₂* + H* → AcOH uses up a cell's 2 remaining acidic H, so by itself it can take at most 2 of its 6 molecules, and only thins the layer.", "The layer is crowded, in that its weakest molecule gains 1.1 eV less than a lone one in r²SCAN+rVV10. Any one molecule's loss can relieve that, so a fast loss may only thin the layer."]}}, "loss_by_H₂O": {"equation": "C₂H₃O₂* + H₂O → AcOH + OH*", "doubts": ["Where a top has no imaginary vibration, its softest one is taken as the reaction's.", "Some of these results are doubtful; see the notes after them."], "reaction_energy_with_the_by_product_in_the_gas_eV": {"r²SCAN+rVV10": 0.37, "rev-vdW-DF2": 0.3, "optB88-vdW": 0.41, "HSE06-D3(BJ)": 0.38, "ωB97M-V": 0.43, "spread": "0.13 eV (35%)"}, "vibrations": "calculated", "log10_rate_per_molecule_per_second": {"r²SCAN+rVV10": [-3.2, -2.4, -1.9], "rev-vdW-DF2": [-4.2, -3.3], "optB88-vdW": [-4.7, -3.6, -2.9], "HSE06-D3(BJ)": [-5.1, -4.0, -3.2], "ωB97M-V": [-3.8, -2.9, -2.3]}, "notes_on_the_results": {"doubts": ["A stretch of its way has no located saddle, and a higher one may lie there.", "Its top has no imaginary vibration among the atoms that were moved, so it's very flat, or needs more of the face to move.", "The layer is crowded, in that its weakest molecule gains 1.1 eV less than a lone one in r²SCAN+rVV10. Any one molecule's loss can relieve that, so a fast loss may only thin the layer."]}}, "notes_on_the_results": {"doubts": ["At 200 °C, with the inhibitor at 100 Pa and what it gives off at 0.1 Pa, this layer's free energy is up to 0.5 eV a cell above that of a layer of 4 molecules, by r²SCAN+rVV10 and a lone molecule's thermal terms. So it would fill only with more of the inhibitor, or less of that gas."]}}}, "precursor_on_a_full_layer": {"Ru(0001)": {"cell": "1.57 nm², with 184 atoms in the slab and its layer, 2×2 k-points and a cutoff of 540 eV", "doubts": ["Some of these results are doubtful; see the notes after them."], "whole_molecule": {"held_by": "bonding of its Al to an inhibitor's O", "shortest_distances_Å": {"its Al to an inhibitor's O": 1.88}, "height_of_its_Al_above_the_undisturbed_layer's_highest_heavy_atom_Å": 1.9, "bader_charge_of_the_bound_molecule_e": 0.02, "binding_energy_eV": {"r²SCAN+rVV10": -0.83, "rev-vdW-DF2": -0.62, "optB88-vdW": -0.77, "spread": "0.21 eV (25%)"}, "vibrations": "estimated", "desorption": {"log10_prefactor_per_second_at_250_C": 18.3, "log10_rate_constant_per_second": {"r²SCAN+rVV10": [9.2, 11.0, 12.1], "rev-vdW-DF2": [11.7, 13.0, "at once"], "optB88-vdW": [9.8, 11.5, 12.6], "spread": [2.5, 2.0, null]}}}, "fastest_reaction_by_r²SCAN+rVV10_at_250_C": {"equation": "[C₂H₃O₂]* + AlMe₃ → Me* + [C₂H₃O₂]AlMe₂*, where the inhibitor's group is in square brackets", "doubts": ["Some of these results are doubtful; see the notes after them."], "sort": "an attack at the O that anchors the inhibitor, with a ligand going to the face's Ru", "lengths_at_its_top_Å": {"Al–C, parting": 2.12, "Al–O, forming": 3.08}, "reaction_energy_eV": {"r²SCAN+rVV10": -0.75, "rev-vdW-DF2": -0.7, "optB88-vdW": -0.8, "spread": "0.10 eV (13%)"}, "vibrations": "estimated", "log10_prefactor_per_second_at_250_C": 10.0, "notes_on_the_results": {"doubts": ["Its product's acid group has another O that could also bond to the Al. That chelate wasn't searched for, and may be lower."]}}, "notes_on_the_results": {"doubts": ["The search moved inhibitors by up to 2.4 Å across the face, and the energies include that. No barrier to those moves was calculated, so the layer may block more than this shows."]}}, "Al₂O₃": {"not_searched": ["The products of scission of its Al–Me bond didn't keep their bonds as DFT relaxed them."], "whole_molecule": {"held_by": "bonding of its Al to an inhibitor's O", "shortest_distances_Å": {"its Al to an inhibitor's O": 1.93}, "height_of_its_Al_above_the_undisturbed_layer's_highest_heavy_atom_Å": 1.3, "bader_charge_of_the_bound_molecule_e": 0.02, "binding_energy_eV": {"r²SCAN+rVV10": -1.34, "rev-vdW-DF2": -1.13, "optB88-vdW": -1.3, "HSE06-D3(BJ)": -1.28, "ωB97M-V": -1.35, "spread": "0.22 eV (16%)"}, "vibrations": "estimated", "desorption": {"log10_prefactor_per_second_at_250_C": 17.7, "log10_rate_constant_per_second": {"r²SCAN+rVV10": [3.2, 6.0, 7.9], "rev-vdW-DF2": [5.8, 8.1, 9.6], "optB88-vdW": [3.7, 6.4, 8.2], "HSE06-D3(BJ)": [4.0, 6.6, 8.4], "ωB97M-V": [3.1, 5.9, 7.8], "spread": [2.7, 2.2, 1.8]}}}, "notes_on_the_results": {"doubts": ["The search met a form of the layer that lies 0.28 eV below the one that it was given, and its energies count from that."]}}}, "precursor_on_a_layer_with_one_molecule_missing": {"Ru(0001)": {"cell": "1.57 nm², with 177 atoms in the slab and its layer, 2×2 k-points and a cutoff of 540 eV", "doubts": ["Some of these results are doubtful; see the notes after them."], "whole_molecule": {"held_by": "bonding of its Al to an inhibitor's O", "shortest_distances_Å": {"its Al to an inhibitor's O": 1.86}, "height_of_its_Al_above_the_undisturbed_layer's_highest_heavy_atom_Å": 1.8, "bader_charge_of_the_bound_molecule_e": 0.01, "binding_energy_eV": {"r²SCAN+rVV10": -0.69, "optB88-vdW": -0.75}, "vibrations": "estimated", "desorption": {"log10_prefactor_per_second_at_250_C": 18.1, "log10_rate_constant_per_second": {"r²SCAN+rVV10": [10.6, 12.1, 13.0], "rev-vdW-DF2": [12.4, "at once", "at once"], "optB88-vdW": [9.9, 11.5, 12.5], "spread": [2.5, null, null]}}}, "fastest_reaction_by_r²SCAN+rVV10_at_250_C": {"equation": "AlMe₃ → C₃H₈Al* + H*, by C–H scission", "doubts": ["Some of these results are doubtful; see the notes after them."], "sort": "scission of one of its C–H bonds", "lengths_at_its_top_Å": {"C–H, parting": 1.6}, "reaction_energy_eV": {"r²SCAN+rVV10": -1.17, "rev-vdW-DF2": -0.78, "optB88-vdW": -0.82, "spread": "0.39 eV (33%)"}, "vibrations": "estimated", "log10_prefactor_per_second_at_250_C": 10.2, "notes_on_the_results": {"doubts": ["By r²SCAN+rVV10 at 250 °C its H could return within a second, so its rate holds only if that H is carried off.", "Its saddle wasn't followed down to the reactants and the products.", "The search moved inhibitors by up to 2.1 Å across the face, and the energies include that. No barrier to those moves was calculated, so the layer may block more than this shows."]}}, "other_reactions": [{"equation": "[C₂H₃O₂]* + AlMe₃ → Me* + [C₂H₃O₂]AlMe₂*, where the inhibitor's group is in square brackets", "doubts": ["Some of these results are doubtful; see the notes after them."], "r²SCAN+rVV10": {"reaction_energy_eV": -1.97}, "notes_on_the_results": {"doubts": ["Its saddle wasn't followed down to the reactants and the products."]}}], "notes_on_the_results": {"doubts": ["The search moved inhibitors by up to 2.6 Å across the face, and the energies include that. No barrier to those moves was calculated, so the layer may block more than this shows."]}}, "Al₂O₃": {"whole_molecule": {"held_by": "bonding of its Al to an inhibitor's O", "shortest_distances_Å": {"its Al to an inhibitor's O": 1.93}, "height_of_its_Al_above_the_undisturbed_layer's_highest_heavy_atom_Å": -0.5, "bader_charge_of_the_bound_molecule_e": 0.02, "binding_energy_eV": {"r²SCAN+rVV10": -1.5, "rev-vdW-DF2": -1.25, "optB88-vdW": -1.51, "HSE06-D3(BJ)": -1.47, "ωB97M-V": -1.53, "spread": "0.28 eV (19%)"}, "vibrations": "estimated", "desorption": {"log10_prefactor_per_second_at_250_C": 17.8, "log10_rate_constant_per_second": {"r²SCAN+rVV10": [1.3, 4.5, 6.6], "rev-vdW-DF2": [4.3, 6.9, 8.7], "optB88-vdW": [1.3, 4.4, 6.6], "HSE06-D3(BJ)": [1.7, 4.8, 6.8], "ωB97M-V": [1.0, 4.2, 6.4], "spread": [3.3, 2.7, 2.3]}}}, "fastest_reaction_by_r²SCAN+rVV10_at_250_C": {"equation": "O–H* + AlMe₃ → O–AlMe₂* + CH₄", "doubts": ["Some of these results are doubtful; see the notes after them."], "sort": "exchange of its Me with the face's O–H", "lengths_at_its_top_Å": {"O–H, parting": 1.32, "Al–C, parting": 2.1, "H–C, forming": 1.33, "Al–O, forming": 2.97}, "reaction_energy_with_the_by_product_in_the_gas_eV": {"r²SCAN+rVV10": -2.14, "rev-vdW-DF2": -2.04, "optB88-vdW": -2.29, "HSE06-D3(BJ)": -2.27, "ωB97M-V": -2.15, "spread": "0.25 eV (12%)"}, "desorption_barrier_of_the_by_product_eV": {"r²SCAN+rVV10": 0.13, "rev-vdW-DF2": 0.11, "optB88-vdW": 0.17, "HSE06-D3(BJ)": 0.13, "ωB97M-V": 0.14, "spread": "0.06 eV (46%)"}, "vibrations": "calculated and estimated", "log10_prefactor_per_second_at_250_C": 11.5, "notes_on_the_results": {"doubts": ["Its saddle wasn't followed down to the reactants and the products.", "The search met a form of the layer that lies 0.39 eV below the one that it was given, and its energies count from that.", "The search moved inhibitors by up to 3.3 Å across the face, and the energies include that. No barrier to those moves was calculated, so the layer may block more than this shows.", "Other bonds changed too, or an inhibitor was pushed up, and the energies include that."]}}, "other_reactions": [{"equation": "[C₂H₃O₂]* + AlMe₃ → Me* + [C₂H₃O₂]AlMe₂*, where the inhibitor's group is in square brackets", "doubts": ["Some of these results are doubtful; see the notes after them."], "r²SCAN+rVV10": {"reaction_energy_eV": -0.4}, "notes_on_the_results": {"doubts": ["At 250 °C its product mostly falls back.", "Its product's acid group has another O that could also bond to the Al. That chelate wasn't searched for, and may be lower.", "The search met a form of the layer that lies 0.59 eV below the one that it was given, and its energies count from that.", "Other bonds changed too, or an inhibitor was pushed up, and the energies include that."]}}], "notes_on_the_results": {"doubts": ["The search met a form of the layer that lies 0.39 eV below the one that it was given, and its energies count from that."]}}}, "comparison": {"about": "These are calculated steps on ideal slabs, and no forecast of whether or where a film grows, even where the methods agree. A rule that we built on such steps called 22 of 50 published cases of selective deposition rightly (44%), where always saying “no selectivity” gets 25. What follows comes from the same states as the rates above. The precursor's uptake is how often an empty site gains it for at least a second. Where the bound molecule stays that long, every collision is assumed to count, less any that a calculated saddle before that state turns back. Otherwise it's the collisions times the chance of its likeliest reaction that leaves its central atom there. It has a range where a product can fall back or carry that atom off, or where the whole molecule, if it ignored its neighbours, would fill most sites but leaves within a second, as the further step that uses that state up takes a second or no time. Where r²SCAN+rVV10 has a by-product leave within that second, its calculated exit is the further step, and gives no range. By our own criterion the inhibitor stays where a lone molecule takes the layer's form within 100 s at 100 Pa, and then can't return to the gas within a second. A form that loses an H to a metal, or an acidic one to a bare metallic nitride's N or a metal's adsorbed O (whose hop to the metal is assumed), stays instead unless it's over 0.2 eV uphill in free energy, with that H adsorbed or gone as H₂ at 0.1 Pa, and always where we lack the H's energy. The layer is then taken to be complete, unless heat removes one of its molecules, or takes one over the top of a scission on a metal (other than a β hydrogen's), within a second, which may only thin it, and the precursor then has no rate. Nor has it where a form that wouldn't last crosses such a top, or loses one of two fragments other than H, sooner than it returns to the gas. Otherwise, where no form stays the surface is taken to be clean, though a few molecules may still break there, and where only another form does, whose layer wasn't calculated, the precursor has no rate. A layer is full by our own cut-off on what a further molecule gains, and a missing molecule's site is as it was before the inhibitor came. Further bonds, cross-links and reactions of a molecule's leftover ligands are left out, and only a few sorts of loss were searched. A form that has given off a by-product is assumed not to return, though on a hydroxylated oxide it might, by taking a neighbouring OH's proton.", "the_inhibitor's_fate": {"Ru(0001)": {"note": "These leave out a possible way of decomposing, which wasn't searched.", "r²SCAN+rVV10": ["stays", "stays", "stays"], "rev-vdW-DF2": ["stays", "stays", "stays"], "optB88-vdW": ["stays", "stays", "stays"]}, "Al₂O₃": {"rev-vdW-DF2": ["stays but may not fill its layer", "stays but may not fill its layer", "stays but may not fill its layer"], "optB88-vdW": ["stays but may not fill its layer", "stays but may not fill its layer", "stays but may not fill its layer"], "ωB97M-V": ["stays but may not fill its layer", "stays but may not fill its layer", "stays but may not fill its layer"]}}, "log10_of_the_precursor's_uptake_on_Ru(0001)_over_that_on_Al₂O₃": {"without the inhibitor": {"r²SCAN+rVV10": [0.0, 0.0, 0.0], "rev-vdW-DF2": [0.0, 0.0, 0.0], "optB88-vdW": [0.0, 0.0, 0.0], "spread": [0.0, 0.0, 0.0]}}, "at_250_C": {"the inhibitor": "By r²SCAN+rVV10, on Ru(0001) the inhibitor stays, and on Al₂O₃ it stays but may not fill its layer. On Ru(0001) the layer may decompose far sooner than calculated, by a scission that wasn't searched. On Al₂O₃ H₂O removes a better-held molecule of the layer in very roughly 10^2 s (C₂H₃O₂* + H₂O → AcOH + OH*, +0.4 eV), which may only thin it, as it's crowded. What that leaves can differ from the calculated gap. On Al₂O₃ the full layer's free energy is up to 0.4 eV a cell above that of 4 of its 6 molecules, with its by-product at 0.1 Pa, so it may not fill. The film's own surface is like Al₂O₃, so in this model further doses of the inhibitor would fare on the film as they do there.", "without the inhibitor": "By r²SCAN+rVV10, on Ru(0001) the precursor binds by 2.3 eV and stays, and is assumed to be taken up at every collision, which is an upper limit, as any barrier on its way in is left out. On Al₂O₃ the precursor is taken up by reacting (O–H* + AlMe₃ → O–AlMe₂* + CH₄), at about 10^4 s⁻¹. Its calculated uptake is within tenfold on the two by all 3 methods. It's over 1 s⁻¹ on both by all 3 methods."}}, "run_times": {"about": "Measured hours of all the calculations that this pair draws on, most of which other records share. A card is a GPU.", "programs": ["dft", "dft", "PET-MAD-S 1.6.0", "dft-python", "simple-dftd3 1.7"], "r²SCAN+rVV10": {"core_hours": 1476.1}, "rev-vdW-DF2": {"core_hours": 245.65}, "optB88-vdW": {"core_hours": 270.81}, "HSE06-D3(BJ)": {"core_hours": 29.69, "card_hours": 0.16}, "ωB97M-V": {"core_hours": 115.66, "card_hours": 0.25}, "searches, and other runs": {"core_hours": 970.33, "card_hours": 0.37}}}